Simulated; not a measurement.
{"molecule": "S(OiPr)2", "what": "The cross section and rate for the ionisation of diisopropoxosulfur by electrons, with its polarisability, in the gas", "formula": "C6H14O2S", "ligands": {"OiPr": "isopropoxo"}, "about": "Each species is calculated as one molecule in vacuum, in its lowest form found. Molecules are chosen to fill series, and some have never been made.", "series": ["The ions of M(OiPr)2, in the gas", "The ions of S(OiPr)X, in the gas", "The ions of SX2, in the gas", "The ions of SH₂₋ₙ(OiPr)ₙ, in the gas", "The ions of S(OH)₂₋ₙ(OiPr)ₙ, in the gas"], "method": {"structure": "The lowest form found of the neutral, a singlet, from starts that the learned potential OrbMol-v2 proposed. It was relaxed in ωB97X-D3(BJ), in PySCF.", "cross_section": "The binary-encounter-Bethe (BEB) model of Kim and Rudd (Phys. Rev. A 50, 3954), a formula with no fitted constant, on the binding and kinetic energies of Hartree–Fock orbitals from PySCF 2.15.1. Those are in def2-TZVP. The level with the largest share (96%) of the orbital that ωB97X-D3(BJ)'s ion lacks is moved to ωB97M-V's vertical ionisation energy, as is any that lies above that, and the others keep Hartree–Fock's energies, which are often too deep. The rates depend strongly on those levels, so they're rougher than the peak. It's the total over all the ions that a collision gives, but leaves out excitation followed by autoionisation. Orbitals of like energies are listed together. Atoms beyond Ne have that basis uncontracted, and SBKJC core potentials, after Huo and Kim (Chem. Phys. Lett. 319, 576). Ionisation from those cores is left out.", "on_G₀W₀'s_levels": "The same sum, on ωB97X-D3(BJ)'s orbitals in that basis, with their binding energies from PySCF's G₀W₀ (density-fitted, by analytic continuation), and with no level moved. Each estimates a band of the photoelectron spectrum, without spin–orbit coupling, though beyond about 20 eV a real band often breaks up into satellites. Levels that DFT puts deeper than 40 eV only keep DFT's energies, and are marked so. A level's make-up is Löwdin's, in the free atoms' orbitals.", "dipole_and_polarisability": "ωB97M-V without its VV10 term, in PySCF, with all electrons in x2c-TZVPPall and diffuse functions. The polarisability is the electronic part alone, from the dipole in small static fields."}, "checks_against_measurements": ["On 13 measured peak cross sections of main-group molecules (etchants, CO2 and halides of Si, Ga, Ge and Sn), BEB on Hartree–Fock's levels is off by a mean of 1.54 Å² (20.6%), and it misses the limits that were set beforehand (20% in values, 50% in their differences, and 85% of those with the right sign). Its mean signed error is -9.8%, and its largest is 3.71 Å². Its differences between related molecules are 38% off, and 10 of the 11 that are clearly not zero have the right sign. On those 13, BEB on G₀W₀'s levels is off by 22.7%, and misses the limits too. On 7 more (alcohols, oxides of nitrogen and C2H2), which are too few to judge, the two are off by 12.5% and 20.6%, or 16.1% and 19.5% with a rough value for SiMe4.", "The rates, and the cross sections away from the peak, aren't checked.", "On 240 measured photoelectron bands up to 20 eV, of 50 small closed-shell molecules with no metal (matched in order), G₀W₀ is off by a mean of 0.24 eV (1.6%) and at most 1.0 eV, which passes the limit of 3% that was set beforehand. On 58 measured first bands of closed shells, many with heavy atoms, G₀W₀ is off by a mean of 0.15 eV (1.3%) and at most 0.5 eV, which passes the limit of 3% that was set beforehand. Radicals' aren't checked.", "On 16 measured polarisabilities (of hydrides, halides, three metallocenes and OsO4), ωB97M-V is off by a mean of 0.31 Å³ (3.6%), which passes the limit of 6% that was set beforehand, as do its trends. It had no case like this one, so this counts as unchecked."], "vertical_ionisation_energy_eV": {"ωB97M-V": 8.35, "PBE0-D3(BJ)": 8.18, "r²SCAN-D4": 8.05, "B2GP-PLYP-D3(BJ)": 8.24, "CCSD(T)": 8.38}, "Hartree–Fock_orbitals_[binding_eV,kinetic_eV,electrons]": [[9.1, 31.6, 2, "moved to the ionisation energy"], [12.0, 48.3, 2], [12.1, 54.0, 2], [13.0, 37.1, 4], [13.6, 33.0, 2], [14.0, 35.0, 2], [14.5, 31.2, 4], [14.8, 32.2, 6], [15.3, 39.3, 2], [16.5, 37.9, 4], [16.8, 27.1, 2], [17.4, 35.4, 2], [17.5, 40.6, 2], [19.2, 38.3, 2], [21.4, 37.4, 2], [22.0, 40.0, 2], [24.4, 36.7, 2], [25.6, 35.3, 4], [28.8, 37.8, 4], [37.1, 69.8, 2], [38.4, 60.9, 2], [305.9, 435.9, 12], [560.1, 794.5, 4]], "BEB_cross_section_Å²": {"10 eV": 0.345, "12 eV": 0.75, "15 eV": 2.1, "20 eV": 6.45, "30 eV": 13.5, "50 eV": 19.8, "70 eV": 21.4, "100 eV": 21.2, "200 eV": 17.1, "500 eV": 10.2, "1000 eV": 6.19}, "its_peak": {"eV": 80, "Å²": 21.5}, "BEB_rate_coefficient_for_Maxwellian_electrons_m³_per_s": {"kT = 2 eV": {"value": 4.9e-16, "with_the_methods'_highest_and_lowest_ionisation_energies": [4.8e-16, 5.7e-16]}, "kT = 3 eV": {"value": 3.6e-15, "with_the_methods'_highest_and_lowest_ionisation_energies": [3.6e-15, 3.9e-15]}, "kT = 5 eV": {"value": 2.4e-14, "with_the_methods'_highest_and_lowest_ionisation_energies": [2.4e-14, 2.5e-14]}, "kT = 10 eV": {"value": 1.3e-13, "with_the_methods'_highest_and_lowest_ionisation_energies": [1.3e-13, 1.4e-13]}}, "on_G₀W₀'s_levels": {"G₀W₀_levels_[binding_eV,kinetic_eV,electrons,make-up]": [[8.5, 34.0, 2, "78% S 3p"], [10.7, 59.6, 2, "64% O 2p, 27% C 2p"], [10.8, 53.0, 2, "56% O 2p"], [12.1, 37.3, 2, "45% C 2p, 35% H 1s"], [12.1, 41.5, 2, "60% C 2p"], [12.9, 34.2, 4, "48% C 2p, 33% H 1s"], [13.4, 34.9, 2, "39% C 2p, 29% H 1s"], [13.8, 34.8, 4, "50% C 2p, 29% H 1s"], [13.9, 30.0, 4, "57% C 2p, 33% H 1s"], [14.0, 39.3, 2, "39% C 2p, 27% O 2p"], [15.2, 36.4, 4, "51% C 2p, 21% O 2p"], [15.6, 28.4, 2, "47% C 2p"], [15.8, 35.0, 4, "48% C 2p, 24% O 2p"], [17.5, 37.4, 2, "39% C 2p, 33% O 2p"], [19.1, 37.5, 2, "30% C 2p, 26% H 1s"], [19.8, 41.8, 2, "25% C 2s, 24% H 1s"], [21.4, 38.6, 2, "29% S 3s, 22% O 2p"], [22.6, 36.3, 4, "46% C 2s, 30% H 1s"], [24.9, 41.0, 2, "54% C 2s, 21% H 1s"], [25.3, 36.3, 2, "51% C 2s"], [31.3, 69.9, 2, "66% O 2s"], [32.4, 59.5, 2, "58% O 2s"], [279.9, 435.5, 12, "99% C 1s", "DFT's"], [523.7, 793.8, 4, "100% O 1s", "DFT's"]], "BEB_cross_section_Å²": {"10 eV": 0.282, "12 eV": 0.857, "15 eV": 2.93, "20 eV": 8.2, "30 eV": 16.1, "50 eV": 22.8, "70 eV": 24.4, "100 eV": 23.9, "200 eV": 19.1, "500 eV": 11.3, "1000 eV": 6.83}, "its_peak": {"eV": 76, "Å²": 24.4}, "BEB_rate_coefficient_for_Maxwellian_electrons_m³_per_s": {"kT = 2 eV": 5.6e-16, "kT = 3 eV": 4.5e-15, "kT = 5 eV": 3e-14, "kT = 10 eV": 1.6e-13}, "agreement": "Its first level, at 8.52 eV, is 2% above ωB97M-V's vertical ionisation energy. Its peak is 14% above that on Hartree–Fock's levels, and its rate at kT = 3 eV is 23% above theirs."}, "in_ωB97M-V": {"dipole_moment_D": 1.2, "mean_polarisability_Å³": 16.0}, "atoms_in_ωB97X-D3(BJ)_Å": "S 0.000 0.000 0.000; C -1.185 0.355 -3.069; C -0.164 1.205 -2.326; C -0.126 2.647 -2.805; O -0.485 1.257 -0.910; H -2.195 0.773 -2.939; H -0.951 0.338 -4.146; H -1.183 -0.678 -2.694; H 0.836 0.747 -2.417; H -1.114 3.118 -2.679; H 0.612 3.228 -2.233; H 0.144 2.686 -3.871; C -2.884 -2.388 0.922; C -2.305 -0.992 0.771; C -3.306 0.015 0.224; O -1.173 -1.119 -0.131; H -3.735 -2.374 1.622; H -2.125 -3.085 1.307; H -3.241 -2.763 -0.050; H -1.912 -0.636 1.739; H -4.174 0.090 0.898; H -2.850 1.011 0.128; H -3.662 -0.303 -0.769", "run_times": ["ωB97X-D3(BJ) relaxations of a neutral species, with its vibrations, and its single points in four functionals and with spin–orbit coupling, and its ions at that structure, its Hartree–Fock orbitals and its dipole in small fields, in PySCF (23 atoms): 1,169 s on 8 vCPUs (AMD EPYC).", "ωB97X-D3(BJ) single points of a neutral and its cation, with the neutral's Hartree–Fock orbitals and G0W0 levels, in PySCF (23 atoms): 236 s on 8 vCPUs (AMD EPYC)."]}